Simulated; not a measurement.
{"material": "amorphous Al₄₃Zr₂₉Hf₂₈ oxide", "family": "amorphous high-κ oxides", "design": {"base": "Al", "second": "Hf", "second_percent": 28, "third": "Zr", "third_percent": 29, "fourth": null, "fourth_percent": 0, "nitrogen": 0}, "nominal_atomic_percent": {"Al": 15.44, "Hf": 10.05, "O": 64.09, "Zr": 10.41}, "method": "One cell of this glass, which learned potentials quenched from the melt and DFT then relaxed. One cell's values scatter about the glass's. Springs kept the hot anions from pairing. So fast a quench leaves more disorder than a real glass has, and the composition may really crystallise or unmix. VASP then calculated the cells in r²SCAN+rVV10 at one k-point, without spin. A cell counts as relaxed if no force is over 0.15 eV/Å. A learned potential proposes how the ions follow a strain or a field, and directions in which it slides are pinned. That can leave one cell's modulus a fifth too high. The moduli are Voigt's averages, an upper bound. Neighbours are counted within 1.32 times the cation's usual distance to its three nearest anions, and their means are over the cations. The mean bond length averages each kind of bond's median. The formation energy is from the elements' crystals and molecules, whose runs had their own cutoff and k-meshes, with no correction. The electrons' responses are plain r²SCAN's. The spectrum is of independent electrons on a finer mesh, with the empty bands raised by HSE06's shift. Tauc's line is fitted where α is 30,000 to 200,000 per cm, and no gap is given where it ends well below the cells' lowest transitions. The index is at 633 nm, from ε∞ in a finite field, with that spectrum's dispersion.", "check_against_measurements": {"summary": "Against measurements on dense films and bulk glasses of oxides and oxynitrides, this method's mean error, and its root-mean-square error in a change, were: density 1% low and 5% (45 cases); Young's modulus 18% low and 21% (29 cases); index 1% high and 3% (34 cases); dielectric constant κ 3% low and 37% (76 cases); Tauc gap 13% low and 23% (31 cases, and 1 with no value). Over amorphous materials of all sorts, they were 1% high and 2% for 50 bond lengths, and 1% high and 13% for 53 coordination numbers. No formation energy or thermal conductivity was compared.", "properties": {"density": {"bar": "met", "least_change_taken_as_resolved": "12%"}, "Young's modulus": {"bar": "missed, with an error in a change of 21% (23% among films), against a bar of 11% and 64% for predicting no change", "least_change_taken_as_resolved": "26%"}, "refractive index": {"bar": "missed, with an error in a change of 4.1% among films, against a bar of 3.5% and 19% for predicting no change", "least_change_taken_as_resolved": "7%"}, "dielectric constant κ": {"bar": "missed, with an error in a change of 37% (45% among films), against a bar of 15% and 90% for predicting no change", "least_change_taken_as_resolved": "57%"}, "Tauc gap": {"bar": "missed, with an error in a change of 23%, against a bar of 9% and 39% for predicting no change", "least_change_taken_as_resolved": "26%"}, "mean bond length": {"bar": "missed, with an error in a change of 2.7% among films, against a bar of 2% and 22% for predicting no change", "least_change_taken_as_resolved": "4%"}, "mean coordination number": {"bar": "missed, with an error in a change of 13% (15% among films), against a bar of 10% and 69% for predicting no change", "least_change_taken_as_resolved": "17%"}}}, "atoms_in_the_cell": {"Al": 16, "Hf": 10, "O": 64, "Zr": 10}, "density_g_per_cm3": 5.752, "youngs_modulus_gpa": 155.078, "mean_coordination": 5.528, "mean_bond_length_angstrom": 2.0, "formation_energy_ev_per_atom": -3.491, "static_dielectric_constant": 14.886, "refractive_index": 1.953, "tauc_gap_ev": 5.515, "bulk_modulus_gpa": 145.926, "shear_modulus_gpa": 58.614, "electronic_dielectric_constant": 3.716, "hse06_gap_between_levels_at_gamma_ev": 5.409, "failures": [], "structure_from_the_learned_potential": {"cubic_cell_side_angstrom": 10.619, "positions_angstrom": {"Al": [[3.405, 1.549, 7.665], [1.76, 3.564, 7.639], [9.125, 5.918, 1.09], [10.377, 4.823, 9.21], [6.579, 6.395, 2.139], [7.635, 3.268, 2.045], [3.665, 3.887, 9.955], [0.215, 7.569, 8.464], [5.736, 8.855, 3.491], [10.193, 5.53, 6.209], [10.288, 2.257, 3.381], [8.44, 7.143, 4.331], [1.603, 10.485, 1.261], [0.942, 3.6, 1.198], [3.995, 1.12, 0.07], [0.326, 5.516, 3.254]], "Hf": [[2.966, 6.772, 8.629], [4.717, 0.952, 2.94], [0.312, 10.024, 4.466], [5.652, 6.757, 6.469], [6.957, 0.224, 0.826], [7.68, 1.57, 7.833], [7.268, 4.017, 4.743], [9.795, 1.466, 10.567], [5.55, 9.662, 8.572], [4.261, 8.312, 0.567]], "O": [[0.882, 6.24, 9.39], [4.898, 6.743, 1.864], [5.564, 10.319, 4.593], [10.45, 10.127, 6.535], [4.545, 7.826, 9.205], [0.187, 4.399, 7.472], [7.012, 7.594, 3.314], [6.075, 5.841, 8.15], [7.513, 3.316, 8.713], [1.757, 8.392, 8.37], [7.419, 7.566, 5.833], [2.97, 0.943, 1.493], [0.8, 0.248, 10.321], [2.322, 8.902, 0.814], [9.812, 8.939, 8.753], [9.904, 7.55, 0.589], [2.802, 4.633, 8.631], [6.513, 2.217, 3.483], [6.99, 10.276, 2.741], [4.137, 10.18, 9.966], [3.404, 6.521, 6.632], [0.69, 9.905, 2.585], [0.82, 5.697, 5.012], [8.121, 1.867, 1.069], [8.227, 4.374, 0.815], [6.449, 4.665, 2.678], [1.589, 1.931, 8.211], [1.523, 6.859, 2.868], [2.953, 3.002, 6.424], [7.717, 10.554, 6.458], [9.464, 8.571, 4.705], [6.762, 0.579, 9.287], [6.342, 9.001, 0.124], [7.469, 6.7, 0.672], [0.213, 1.992, 1.665], [10.062, 7.059, 7.014], [4.507, 7.905, 4.526], [5.166, 4.474, 0.06], [0.952, 3.782, 3.165], [2.052, 8.9, 5.015], [4.942, 0.691, 7.285], [0.111, 3.378, 10.149], [5.015, 8.727, 6.877], [9.521, 1.215, 8.542], [3.874, 2.246, 9.344], [2.688, 3.882, 0.839], [8.839, 3.348, 3.381], [5.407, 1.52, 1.039], [0.919, 1.636, 4.525], [3.282, 5.129, 3.832], [4.036, 2.906, 3.013], [7.523, 2.447, 5.93], [9.345, 0.752, 3.93], [9.26, 6.22, 2.964], [7.335, 8.538, 8.354], [4.617, 9.523, 2.251], [3.404, 0.968, 4.496], [2.579, 0.013, 7.141], [3.027, 6.57, 0.144], [8.803, 10.186, 0.27], [8.941, 5.798, 9.412], [5.82, 5.147, 5.338], [8.685, 5.359, 5.33], [0.224, 5.257, 1.308]], "Zr": [[2.695, 6.908, 4.708], [4.204, 4.711, 2.107], [8.29, 8.372, 10.167], [0.825, 10.594, 8.192], [1.247, 7.208, 0.928], [7.011, 4.931, 9.651], [2.542, 2.871, 4.421], [8.76, 8.822, 6.806], [7.485, 0.726, 4.548], [3.826, 9.868, 5.714]]}}, "structure_relaxed_by_dft": {"cubic_cell_side_angstrom": 10.623, "positions_angstrom": {"Al": [[3.405, 1.544, 7.671], [1.752, 3.554, 7.654], [9.133, 5.926, 1.112], [10.365, 4.821, 9.21], [6.583, 6.403, 2.147], [7.646, 3.263, 2.052], [3.665, 3.894, 9.958], [0.208, 7.564, 8.481], [5.742, 8.867, 3.488], [10.196, 5.529, 6.215], [10.295, 2.253, 3.383], [8.438, 7.15, 4.336], [1.609, 10.477, 1.257], [0.944, 3.596, 1.197], [3.993, 1.128, 0.073], [0.327, 5.512, 3.261]], "Hf": [[2.964, 6.775, 8.629], [4.726, 0.959, 2.938], [0.309, 10.029, 4.467], [5.654, 6.766, 6.482], [6.959, 0.226, 0.809], [7.689, 1.574, 7.83], [7.266, 4.019, 4.737], [9.804, 1.457, 10.573], [5.551, 9.669, 8.565], [4.271, 8.318, 0.566]], "O": [[0.882, 6.226, 9.392], [4.906, 6.751, 1.863], [5.574, 10.33, 4.598], [10.461, 10.129, 6.532], [4.535, 7.847, 9.196], [0.181, 4.393, 7.477], [7.011, 7.604, 3.321], [6.063, 5.845, 8.166], [7.533, 3.32, 8.729], [1.749, 8.39, 8.387], [7.427, 7.561, 5.841], [2.968, 0.943, 1.494], [0.804, 0.235, 10.328], [2.33, 8.897, 0.824], [9.813, 8.937, 8.753], [9.916, 7.547, 0.576], [2.8, 4.635, 8.633], [6.535, 2.229, 3.466], [6.981, 10.288, 2.736], [4.151, 10.192, 9.981], [3.414, 6.542, 6.635], [0.682, 9.918, 2.581], [0.822, 5.69, 5.017], [8.125, 1.871, 1.057], [8.231, 4.386, 0.829], [6.452, 4.677, 2.689], [1.587, 1.917, 8.22], [1.517, 6.863, 2.875], [2.947, 2.993, 6.434], [7.726, 10.563, 6.469], [9.46, 8.583, 4.705], [6.767, 0.582, 9.285], [6.343, 8.997, 0.121], [7.478, 6.71, 0.684], [0.209, 1.994, 1.666], [10.071, 7.06, 7.018], [4.508, 7.916, 4.519], [5.165, 4.479, 0.062], [0.955, 3.779, 3.166], [2.05, 8.91, 5.007], [4.946, 0.694, 7.287], [0.108, 3.383, 10.155], [5.026, 8.737, 6.864], [9.523, 1.214, 8.551], [3.873, 2.249, 9.348], [2.689, 3.879, 0.837], [8.857, 3.355, 3.387], [5.409, 1.526, 1.034], [0.923, 1.626, 4.526], [3.283, 5.133, 3.828], [4.041, 2.91, 3.018], [7.503, 2.447, 5.929], [9.346, 0.754, 3.934], [9.266, 6.231, 2.973], [7.331, 8.543, 8.352], [4.619, 9.532, 2.248], [3.41, 0.971, 4.495], [2.594, 10.613, 7.163], [3.037, 6.568, 0.139], [8.801, 10.188, 0.253], [8.936, 5.814, 9.399], [5.827, 5.16, 5.346], [8.688, 5.36, 5.331], [0.224, 5.255, 1.319]], "Zr": [[2.698, 6.92, 4.699], [4.211, 4.714, 2.107], [8.289, 8.364, 10.165], [0.829, 10.582, 8.201], [1.254, 7.198, 0.926], [7.015, 4.935, 9.661], [2.543, 2.877, 4.426], [8.767, 8.826, 6.808], [7.486, 0.726, 4.556], [3.825, 9.876, 5.71]]}}, "run_times": ["melt and quench on the learned potential PET-MAD-S 1.6 (with VASP's single points, to correct its pressure), 6 runs (98 to 103 atoms): 6,760 to 7,370 s each on 4 vCPUs (AMD EPYC).", "r²SCAN+rVV10 relaxation in VASP, 6 runs (98 to 103 atoms): 265 to 993 s each on 16 vCPUs (AMD EPYC, Intel Xeon).", "r²SCAN response to a field in VASP, 4 runs (98 to 103 atoms): 1,539 to 1,881 s each on 16 vCPUs (AMD EPYC).", "r²SCAN+rVV10 force constants in VASP, 4 runs (98 to 103 atoms): 741 to 1,002 s each on 16 vCPUs (AMD EPYC).", "r²SCAN+rVV10 elastic constants in VASP, 6 runs (98 to 103 atoms): 986 to 1,410 s each on 16 vCPUs (AMD EPYC).", "HSE06 levels in VASP, 4 runs (98 to 103 atoms): 211 to 285 s each on 16 vCPUs (AMD EPYC).", "r²SCAN optical spectrum in VASP, 4 runs (98 to 103 atoms): 748 to 1,003 s each on 16 vCPUs (AMD EPYC)."]}